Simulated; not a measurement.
{"formula": "ZrTe", "space_group": "P-6m2", "property": "phonon-limited electrical resistivity", "method": {"name": "An attempt at harmonic phonons and their coupling to the electrons by linear response in PBEsol, with spin–orbit coupling, and then at the Boltzmann equation, whose result our own script scales to the converged plasma energy", "program": "dft"}, "notes": ["The second relaxation has no spin–orbit coupling.", "It's in PBEsol since the DFT code's linear response in r²SCAN doesn't take spin–orbit coupling."], "caution": "Some of these results are doubtful; see the notes after them.", "structure": {"cell": {"a": 3.806, "c": 3.869}, "sites": [["Zr", "1a", 0, 0, 0], ["Te", "1d", "1/3", "2/3", 0.5]], "relaxed_in": "r²SCAN", "starting_structure": "a measured one from the Crystallography Open Database"}, "values": {"resistivity_300K_microohm_cm": null}, "ground_state": {"method": "r²SCAN", "program": "dft", "energy_above_hull_meV_per_atom": 0, "magnetic_order": "none"}, "notes_on_the_results": {"notes": ["No value is given. It is a semimetal or a poor metal, with a plasma energy of 0.6 eV in PBEsol, whose few carriers depend too much on the functional and the mesh.", "Its Fermi surface has features that are too fine for the mesh. The run's numbers follow all the same. They may be far off.", "The DFT code relaxed the crystal again in PBEsol, where its volume is 4.0% smaller. Linear response gave its harmonic phonons and their coupling to the electrons, with spin–orbit coupling, on a mesh that stands for a supercell 12 Å wide. The electrons' smearing of 0.4 eV, with which the phonons were calculated, can hide a weak charge-density wave. For the sums over the Fermi surface, the phonons and their coupling were interpolated onto a much denser mesh.", "By the Boltzmann equation, phonons give a perfect crystal 40.5 μΩ cm at 300 K, as the inverse of its mean conductivity. It is 55.7 in the plane of a and b, and 26.2 along c.", "Carriers, in PBEsol: a plasma energy of 0.59 eV, 0.08 states per eV per atom at the Fermi level, and a root mean square speed of 0.19 × 10⁶ m/s. The plasma energy is a root mean square over directions. It is 0.556 in the plane of a and b, and 0.654 along c. The density of states is averaged over much less than 0.1 eV, and a mean over that range differs from it.", "Scattering: λ = 0.02, and λ_tr = 0.04 with each collision counted by how much it turns the current. Half of λ_tr comes from phonons under 22.3 meV. The lifetime, by Drude's formula, is 346 fs.", "In μΩ cm, the resistivity is 1207 λ_tr over the square of the plasma energy in eV, times 0.95 for how fully 300 K excites the phonons, and times 0.28 for the rest: the current favours the states that scatter least, and the bands change within kT of the Fermi level. With only the temperature and the phonons' excitation changed, as in Ziman's formula, it rises by 0.368% per K at 300 K, and falls to 5.8 μΩ cm at 77 K, where that formula errs high. Half of the resistivity at 77 K comes from phonons under 13.0 meV.", "The mean free path, weighted by the current, is 84.4 nm. A square wire 8 nm wide along c, the best of three directions at right angles, would have 185 μΩ cm, if its walls scatter every electron diffusely. That isn't converged, so it isn't among the values.", "By Drude's formula, the resistivity is scaled from the plasma energy on the Fermi surface's mesh to the converged one. The mean free path isn't scaled, and its change with the mesh isn't given. With an eighth of the points on the mesh for the Fermi surface, the resistivity comes out 71% higher, and changes by up to 85% along single directions, and the wire's differs by 44%. That is usually mostly the coarser mesh's own error, and no error bar. The density of states on the mesh for the Fermi surface is 94% above the converged one, so λ is probably about as much too high. The figure that is given for the states at the Fermi level is the converged one, and not the mesh's. The phonons' own mesh wasn't refined. At q = (0, 0, 0.5) and q = (0.5, 0, 0.5) in the reciprocal axes of the cell that is given, where a distortion would double the primitive cell, the phonons are merely interpolated, so an instability there could be missed.", "The remaining notes are on the crystal's structure and ground state.", "The ground state's bands, in r²SCAN, touch or overlap only slightly, and that functional can close a real gap."], "on_the_method": {"known_error": "In our tests on 16 heavy metals it gave 0.6 to 1.3 times the measured resistivities, and typically 0.85 times. Those runs had passed the checks that this one failed."}}, "run_times": {"this_property": ["PBEsol single point (2 atoms, 6×6×6 k-mesh): 4 s on 4 vCPUs (AMD EPYC).", "PBEsol relaxation, 2 runs (2 atoms): 11 s (13×13×13 k-mesh, 6 steps) and 18 s (5,508 k-points, 5 steps) on 4 vCPUs (AMD EPYC).", "PBEsol+SOC DFPT electron–phonon coupling with its ground state, Boltzmann resistivity and Eliashberg equations (2 atoms, 1,296 k-points, 48-point q-mesh, 48,000-point fine k- and q-mesh): 13 min on 60 vCPUs (Intel Xeon).", "Together these used 13 vCPU-hours."]}}